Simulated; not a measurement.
{"title": "HF breaking the Si–O back bond of (*O)₃Si(OH), on α-cristobalite SiO₂(101) with 4.9 single silanols per nm²", "sort": "cleavage of a back bond", "process": "chemical etching, by neutral molecules or atoms in a vacuum, with no ions, light or solvent", "equation": "(*O)₃Si(OH) + HF(g) → (*O)₂SiF(OH) + *OH", "notation": "A star marks an atom that is bound to the rest of the solid, a dot a dangling bond, and (g) one molecule or atom in the gas.", "surface": "α-cristobalite SiO₂(101) with 4.9 single silanols per nm².", "molecules": ["HF, hydrogen fluoride"], "series": [{"series": "A molecule breaks one of a surface atom's bonds (the proton's relay: none; the surface: α-cristobalite SiO₂(101) with 4.9 single silanols per nm²; the site: 1; the bond: to *O (a back bond); the atom's end groups: (OH); the atom's bonds to the solid: 3)", "what_changes": "the etchant", "here": "HF"}, {"series": "A molecule breaks one of a surface atom's bonds (the etchant: HF; the surface: α-cristobalite SiO₂(101) with 4.9 single silanols per nm²; the site: 1; the bond: to *O (a back bond); the atom's end groups: (OH); the atom's bonds to the solid: 3)", "what_changes": "the proton's relay", "here": "none"}, {"series": "A molecule breaks one of a surface atom's bonds (the etchant: HF; the proton's relay: none; the surface: α-cristobalite SiO₂(101) with 4.9 single silanols per nm²; the site: 1; the bond: to *O (a back bond); the atom's bonds to the solid: 3)", "what_changes": "the atom's end groups", "here": "(OH)"}, {"series": "A molecule breaks one of a surface atom's bonds (the etchant: HF; the proton's relay: none; the atom's end groups: (OH); the atom's bonds to the solid: 3; the kind of bond: one to the solid)", "what_changes": "the surface and its site, and where an atom has unlike bonds the one that breaks", "here": "α-cristobalite SiO₂(101) with 4.9 single silanols per nm²; site 1; (*O)₃Si(OH); bond to *O (a back bond)"}, {"series": "A molecule breaks one of a surface atom's bonds (the etchant: HF; the proton's relay: none; the surface: α-cristobalite SiO₂(101) with 4.9 single silanols per nm²; the site: 1; the atom's end groups at first: (OH); the kind of bond: one to the solid; the earlier steps' gas: H₂O)", "what_changes": "the number of earlier steps on that atom", "here": "0, (*O)₃Si(OH), bond to *O (a back bond)"}], "method": {"slab": "The slab was cut from the bulk crystal, with two sheets of tetrahedra. Its lowest layers are held at the bulk's places, and their cut bonds are capped with H. Its top was annealed with the learned potential PET-MAD-S 1.6, and r²SCAN+rVV10 then chose among several forms. For this record DFT relaxed all but the 40 held atoms of the slab's 112 (Si₃₂H₁₆O₆₄), in a periodic cell of 12.86 by 12.86 Å at 99° (1.63 nm²) that is 22.5 Å high.", "dft": "Plane-wave PAW DFT, with a cutoff of 570 eV (around which the plane waves fade out), the Γ point alone, Gaussian smearing of 0.01 eV and a dipole correction. Each gas is one molecule in a box, at the same cutoff. Structures were converged on r²SCAN+rVV10's own forces, to 0.03 eV/Å unless a doubt says otherwise, by our optimiser, in which a learned potential only chooses the next point. Each energy is then a single point with a search for lower electronic states, magnetic ones included. The values in HSE06-D3(BJ), rev-vdW-DF2, RPBE and ωB97M-V are such single points on r²SCAN+rVV10's structures, and not those methods' own minima or saddles. RPBE has no dispersion term, so can put a state that dispersion binds, as it does a large adsorbed molecule, far too high.", "search": "Paths were searched with the potential PET-MAD (PET-MAD-S 1.6, learned from r²SCAN without spin), with D3(BJ) added. From 3 choices of reacting atoms it relaxed 189 poses with the bonds half made, tried to climb from 18 of them to saddles, and drove the bonds from 16 other starts, and found 20 paths, repeats included. 6 of the lowest paths were then tried in DFT. The record gives one that runs downhill from the gas if there is one, and otherwise the lowest, preferring those without side reactions. Each saddle has a negative curvature in DFT, and was followed down on both sides. A lower path, or another reaction altogether, may exist. Any barrier between the gas and the path's start wasn't searched for in DFT. Beside those counts, a second search from 29 new starts, with another learned potential, offered DFT two further paths. The path that is given came from it.", "clusters": "A value “on a cluster” is the slab's in ωB97M-V, plus the named method's less ωB97M-V's on H7FO4Si2, which is cut from each structure around the reacting atoms, with H on its 5 cut bonds. A gas is its own cluster. Those runs are the DFT code's, all-electron and scalar-relativistic, with the functionals in x2c-TZVPPall with added diffuse functions, and with no counterpoise correction. CCSD(T) is on restricted Hartree–Fock orbitals, with a frozen core and frozen natural orbitals, in x2c-TZVPPall, and MP2 adds the step to x2c-QZVPPall with diffuse functions, without extrapolating. Whatever the cluster leaves out, such as most of a molecule's binding by dispersion, stays the hybrid's. As a test of the cut, the change from r²SCAN+rVV10 to ωB97M-V in the barrier differs by 0.05 eV between cluster and slab, or 4% of that value. The lowest product has a cluster of its own, around its reacting atoms and any other changed bonds, which is cut from the surface before the step too. No test of that cut is given.", "zero_point_terms": "They are harmonic, from the vibrations of 9 atoms at and around the reacting bonds, with all the others held.", "warnings": "The optimiser's points go through the program's interface for dynamics, which can warn of a trajectory's energy whenever the search jumps to an unrelated structure. A real change of electronic state at a given structure shows against its single point, and is then listed as a doubt."}, "known_errors": ["Where 17 saddles from the same search were set against experiments, mostly for small molecules on silicon and metals, r²SCAN+rVV10's energy from the gas was off by 0.38 eV on average (70% of their mean size), and too low in 16. Against seven measured activation energies of eliminations from silanes, halodisilanes and germanes in the gas, r²SCAN+rVV10 with zero-point terms was off by 0.18 eV on average (8%), and missed our mark on the changes between like reactions (0.28 eV off, or about 100% of their mean size). On those molecules ωB97M-V (7%) and CCSD(T) (5%) met our marks. The highest step of one atom's removal didn't predict the measured activation energies of eight whole etches of Si and SiO₂, and missed our mark. Three of those, all by halogens or their atoms, had a stage for which no path to a stable product was found, and the other five were off by 0.8 eV on average (about 80%).", "In a random 44 steps with a whole barrier, a harder search from another seed moved that by a mean 0.04 eV (3%), and lowered no highest saddle by over 0.05 eV, but in two it found only a barrier 0.3 or 0.5 eV (5 or 48%) higher. Of eight with a partial or stray path, it lowered one by 1.05 eV (75% of those barriers' mean). Of 11 with no barrier, it gave a saddle in one. ", "Energies are electronic ones, extrapolated to no smearing, with no zero-point, thermal or entropy terms and no spin–orbit coupling. They hold for this slab and coverage, and the slab's size wasn't varied for this case."], "doubts": ["Some of these results are doubtful; see the notes after them."], "reacting_bonds": {"mechanism_searched": "The reacting Si atom gains F, and the O atom from which it parts gains H.", "site_and_mechanism": "directly", "bonds_to_form": ["Si81–F113", "O85–H114"], "bonds_to_break": ["F113–H114", "Si81–O85"]}, "outcome": "One saddle was found on the path.", "values": [{"quantity": "barrier", "definition": "The energy of the saddle less that of the adsorbed complex. The path itself starts 0.41 eV above the latter, and no barrier between those two was calculated.", "eV": {"r²SCAN+rVV10": 1.37, "CCSD(T) on a cluster": 1.51, "HSE06-D3(BJ)": 1.43, "rev-vdW-DF2": 1.33, "RPBE": 1.36, "ωB97M-V": 1.41}, "agreement": "The slab's 4 methods with dispersion span 0.10 eV, or 7% of r²SCAN+rVV10's value.", "zero_point_term_to_add_eV": {"r²SCAN+rVV10": -0.06}}, {"quantity": "saddle's energy from the gas", "definition": "The energy of the saddle less that of the reactants apart. It's negative where the saddle lies below the gas's level.", "eV": {"r²SCAN+rVV10": 0.65, "CCSD(T) on a cluster": 0.89, "HSE06-D3(BJ)": 0.76, "rev-vdW-DF2": 0.68, "RPBE": 0.96, "ωB97M-V": 0.78}, "agreement": "The slab's 4 methods with dispersion agree on the sign, and span 0.13 eV, or 20% of r²SCAN+rVV10's value. RPBE, without dispersion, has the same sign as r²SCAN+rVV10.", "zero_point_term_to_add_eV": {"r²SCAN+rVV10": 0.03}}, {"quantity": "reverse barrier", "definition": "The energy of the saddle less that of the path's end.", "eV": {"r²SCAN+rVV10": 0.58, "CCSD(T) on a cluster": 0.7, "HSE06-D3(BJ)": 0.58, "rev-vdW-DF2": 0.43, "RPBE": 0.26, "ωB97M-V": 0.63}, "agreement": "The slab's 4 methods with dispersion span 0.20 eV, or 34% of r²SCAN+rVV10's value.", "zero_point_term_to_add_eV": {"r²SCAN+rVV10": -0.09}}, {"quantity": "adsorption energy", "definition": "The energy of the adsorbed complex less that of the reactants apart. It's negative where the gas binds, before it reacts. Only places near the reacting sites were searched.", "eV": {"r²SCAN+rVV10": -0.72, "CCSD(T) on a cluster": -0.62, "HSE06-D3(BJ)": -0.67, "rev-vdW-DF2": -0.65, "RPBE": -0.4, "ωB97M-V": -0.63}, "agreement": "The slab's 4 methods with dispersion agree on the sign, and span 0.09 eV, or 12% of r²SCAN+rVV10's value. RPBE, without dispersion, has the same sign as r²SCAN+rVV10.", "zero_point_term_to_add_eV": {"r²SCAN+rVV10": 0.09}}, {"quantity": "reaction energy", "definition": "The energy of the path's end less that of the reactants apart. It's negative where the step releases energy. The product is the minimum in which this path ends, and may not be the lowest.", "eV": {"r²SCAN+rVV10": 0.06, "CCSD(T) on a cluster": 0.19, "HSE06-D3(BJ)": 0.18, "rev-vdW-DF2": 0.25, "RPBE": 0.7, "ωB97M-V": 0.15}, "agreement": "The slab's 4 methods with dispersion agree on the sign, and span 0.19 eV. RPBE, without dispersion, has the same sign as r²SCAN+rVV10.", "zero_point_term_to_add_eV": {"r²SCAN+rVV10": 0.11}}, {"quantity": "reaction energy to the lowest product found", "definition": "The same equation's energy, to the lowest product found, which another step's search on this surface had reached, and DFT relaxed again here. No path to that product was calculated. This case's series take this value. Its route or site: directly. In it O57 is bonded to H114 and Si53; Si81 is bonded to F113, O85, O78 and O105; F113 is bonded to Si81; H114 is bonded to O57.", "eV": {"r²SCAN+rVV10": -0.53, "CCSD(T) on a cluster": -0.42, "HSE06-D3(BJ)": -0.38, "rev-vdW-DF2": -0.42, "RPBE": -0.14, "ωB97M-V": -0.46}, "agreement": "The slab's 4 methods with dispersion agree on the sign, and span 0.15 eV, or 28% of r²SCAN+rVV10's value. RPBE, without dispersion, has the same sign as r²SCAN+rVV10."}], "rate_constants": {"about": "log₁₀ of rates in s⁻¹ over one saddle at one site, by harmonic transition-state theory. Each takes its method's energies, and r²SCAN+rVV10's quantum vibrations of the atoms that the zero-point terms cover, with those under 50 cm⁻¹ raised to that. The spread is that of the methods with dispersion. It isn't the whole error, since tunnelling, other paths, anharmonic motion and the other atoms' entropy are left out. None is given where a barrier is too low for the theory, or from a molecule that the method binds by under 3kT. They haven't been checked against measurements, and aren't rates of growth or etching.", "tables": [{"of": "From the gas over the saddle. It's for a free site and an ideal gas at 1 Torr, and holds while adsorbed molecules mostly desorb again. None is given where they would mostly fill the site.", "rates": [{"celsius": 25, "log10_per_second": {"r²SCAN+rVV10": null, "CCSD(T) on a cluster": -12.9, "HSE06-D3(BJ)": null, "rev-vdW-DF2": -9.3, "RPBE": -14.0, "ωB97M-V": -10.9}}, {"celsius": 250, "log10_per_second": {"r²SCAN+rVV10": -4.1, "CCSD(T) on a cluster": -6.4, "HSE06-D3(BJ)": -5.1, "rev-vdW-DF2": -4.4, "RPBE": -7.1, "ωB97M-V": -5.3}, "spread_in_decades": 2.3}, {"celsius": 600, "log10_per_second": {"r²SCAN+rVV10": -1.5, "CCSD(T) on a cluster": -3.0, "HSE06-D3(BJ)": -2.2, "rev-vdW-DF2": -1.7, "RPBE": -3.4, "ωB97M-V": -2.3}, "spread_in_decades": 1.5}]}, {"of": "From the adsorbed complex over the saddle. The molecule can desorb instead, so this doesn't rank gases by how readily they react.", "rates": [{"celsius": 25, "log10_per_second": {"r²SCAN+rVV10": -9.7, "CCSD(T) on a cluster": -12.1, "HSE06-D3(BJ)": -10.8, "rev-vdW-DF2": -9.1, "RPBE": -9.7, "ωB97M-V": -10.4}, "spread_in_decades": 3.0}, {"celsius": 250, "log10_per_second": {"r²SCAN+rVV10": -0.2, "CCSD(T) on a cluster": -1.6, "HSE06-D3(BJ)": -0.8, "rev-vdW-DF2": 0.2, "RPBE": -0.2, "ωB97M-V": -0.6}, "spread_in_decades": 1.8}, {"celsius": 600, "log10_per_second": {"r²SCAN+rVV10": 4.9, "CCSD(T) on a cluster": 4.1, "HSE06-D3(BJ)": 4.5, "rev-vdW-DF2": 5.1, "RPBE": 4.9, "ωB97M-V": 4.6}, "spread_in_decades": 1.0}]}, {"of": "Backwards from the path's end over the saddle.", "rates": [{"celsius": 25, "log10_per_second": {"r²SCAN+rVV10": 4.0, "CCSD(T) on a cluster": 2.0, "HSE06-D3(BJ)": 4.2, "rev-vdW-DF2": 6.7, "RPBE": 9.5, "ωB97M-V": 3.2}, "spread_in_decades": 4.7}, {"celsius": 250, "log10_per_second": {"r²SCAN+rVV10": 7.7, "CCSD(T) on a cluster": 6.5, "HSE06-D3(BJ)": 7.7, "rev-vdW-DF2": 9.2, "RPBE": 10.8, "ωB97M-V": 7.2}, "spread_in_decades": 2.7}, {"celsius": 600, "log10_per_second": {"r²SCAN+rVV10": 9.6, "CCSD(T) on a cluster": 8.9, "HSE06-D3(BJ)": 9.6, "rev-vdW-DF2": 10.5, "RPBE": 11.4, "ωB97M-V": 9.3}, "spread_in_decades": 1.6}]}]}, "states": {"about": "All of these are r²SCAN+rVV10's, unless a key names another method. An atom's number is its place in the cell, and a bonded neighbour is any atom within about 1.3 times the sum of the covalent radii, which at a saddle can be a mere contact. Energies count from the surface before the step, with any arriving gas far away. An imaginary wavenumber is from DFT's curvature along a direction that the optimiser's model gave, so its size is a lower limit. Stiff vibrations are the harmonic ones above 1300 cm⁻¹, of the atoms around the reacting bonds alone. A slab's gap and edges are those of the whole thin slab at its k-points, surface states and underside included, so they aren't the material's own. Where a molecule has no bound empty level, its LUMO is a state of its box. The dipole is the whole cell's, and is positive where its positive end is on top.", "in_order": [{"state": "the surface before the step", "is": "a minimum", "lengths_Å": {"Si81–O85": 1.62}, "stiff_vibrations_per_cm": [3804], "bonded_neighbours_Å": {"Si81": "O85 1.62, O78 1.62, O57 1.62, O105 1.63", "O85": "Si81 1.62, Si61 1.62"}, "bader_charges_e": {"Si81": 3.35, "O85": -1.68}, "gap_eV": {"r²SCAN+rVV10": 6.72, "HSE06-D3(BJ)": 7.77}, "band_edges_from_the_vacuum_eV": {"r²SCAN+rVV10": {"highest_filled": -8.31, "lowest_empty": -1.59}, "HSE06-D3(BJ)": {"highest_filled": -9.17, "lowest_empty": -1.4}}, "dipole_e_Å": -0.08, "angles_deg": {"Si81–O85–Si61": 141}}, {"state": "the arriving gas", "is": "a molecule of HF", "lengths_Å": {"F113–H114": 0.92}, "stiff_vibrations_per_cm": [4095], "bonded_neighbours_Å": {"F113": "H114 0.92", "H114": "F113 0.92"}, "bader_charges_e": {"F113": -0.72, "H114": 0.72}, "homo_lumo_gap_eV": {"r²SCAN+rVV10": 9.73, "HSE06-D3(BJ)": 10.74}}, {"state": "the adsorbed complex", "is": "a minimum off the path, the lowest that was found with the gas whole, which may lie at another site", "energy_eV": -0.72, "lengths_Å": {"F113–H114": 0.97, "H114–O97": 1.53, "F113–H109": 1.8}, "stiff_vibrations_per_cm": [3028, 3699], "bonded_neighbours_Å": {"O97": "H101 0.97, Si73 1.65", "H109": "O105 0.97", "F113": "H114 0.97", "H114": "F113 0.97"}, "bader_charges_e": {"O97": -1.44, "H109": 0.65, "F113": -0.78, "H114": 0.74, "sum over the atoms from the gas": -0.04}, "gap_eV": {"r²SCAN+rVV10": 6.6, "HSE06-D3(BJ)": 7.71}, "dipole_e_Å": -0.16}, {"state": "the path's start", "is": "a minimum", "energy_eV": -0.31, "lengths_Å": {"Si81–F113": 3.2, "O85–H114": 1.79, "F113–H114": 0.94, "Si81–O85": 1.64}}, {"state": "the saddle", "is": "a saddle", "energy_eV": 0.65, "lengths_Å": {"Si81–F113": 1.97, "O85–H114": 1.11, "F113–H114": 1.26, "Si81–O85": 1.76}, "angles_deg": {"H114–F113–Si81": 73, "O85–Si81–F113": 71, "F113–H114–O85": 132, "Si81–O85–H114": 85}, "imaginary_wavenumber_per_cm": 535, "stiff_vibrations_per_cm": [2070, 3833], "bonded_neighbours_Å": {"Si81": "O78 1.62, O57 1.65, O105 1.65, O85 1.76, F113 1.97", "O85": "H114 1.11, Si61 1.67, Si81 1.76", "F113": "H114 1.26, Si81 1.97", "H114": "O85 1.11, F113 1.26"}, "bader_charges_e": {"Si81": 3.35, "O85": -1.59, "F113": -0.81, "H114": 0.68, "sum over the atoms from the gas": -0.12}, "gap_eV": {"r²SCAN+rVV10": 6.54, "HSE06-D3(BJ)": 7.58}, "dipole_e_Å": 0.06}, {"state": "the path's end", "is": "a minimum", "energy_eV": 0.06, "lengths_Å": {"Si81–F113": 1.59, "O85–H114": 0.96, "F113–H114": 1.98, "Si81–O85": 2.8}, "stiff_vibrations_per_cm": [3618, 3876], "bonded_neighbours_Å": {"Si81": "F113 1.59, O57 1.61, O78 1.62, O105 1.63", "O85": "H114 0.96, Si61 1.61", "F113": "Si81 1.59", "H114": "O85 0.96"}, "bader_charges_e": {"Si81": 3.36, "O85": -1.45, "F113": -0.87, "H114": 0.63, "sum over the atoms from the gas": -0.24}, "gap_eV": {"r²SCAN+rVV10": 6.44, "HSE06-D3(BJ)": 7.45}, "dipole_e_Å": 0.1}]}, "structures": {"about": "Positions in Å of the reacting groups and the atoms that hold them, with the vacuum along +z. The minima and saddles are r²SCAN+rVV10's. The slab is periodic in its plane, so two bonded atoms may be printed a cell apart.", "the path's start": "O57 5.31 11.16 11.60; Si61 7.40 14.07 11.86; O78 3.77 13.11 12.41; Si81 5.10 12.26 12.76; O85 6.35 13.32 12.86; O105 4.97 11.45 14.16; F113 5.97 13.72 15.47; H114 6.30 13.79 14.59", "the saddle": "O57 5.38 11.29 11.61; Si61 7.45 14.07 11.83; O78 3.71 13.02 12.45; Si81 5.01 12.20 12.93; O85 6.41 13.27 12.87; O105 4.89 10.96 14.01; F113 5.02 13.35 14.53; H114 6.02 13.67 13.83", "the path's end": "O57 5.36 11.14 11.77; Si61 7.51 14.27 11.78; O78 3.59 12.87 12.57; Si81 4.59 11.69 13.07; O85 6.38 13.82 12.83; O105 3.80 10.43 13.74; F113 5.47 12.13 14.31; H114 6.61 13.65 13.74"}, "notes_on_the_results": {"doubts": ["The path's start lies 0.41 eV above the adsorbed complex. No path up to it was converged, so a higher saddle may lie there."]}, "run_times": ["search for the lowest product with the learned potential PET-MAD and D3(BJ) (114 atoms): 724 s on 16 vCPUs (AMD EPYC).", "search for the step's paths with the learned potential PET-MAD and D3(BJ) (114 atoms): 3,602 s on 16 vCPUs (AMD EPYC).", "starts for a second search with the learned potential PET-MAD and D3(BJ) (114 atoms): 578 s on 8 vCPUs (AMD EPYC).", "searches for saddles and their ends with a learned potential, and not DFT (114 atoms): 26 s on one shared H100.", "single points on a second search's paths with the learned potential PET-MAD and D3(BJ) (114 atoms): 129 s on 4 vCPUs (AMD EPYC).", "r²SCAN+rVV10 relaxation, with the learned potential PET-MAD choosing the steps, 6 runs (112 to 114 atoms): 28 to 151 s each on 16 vCPUs (AMD EPYC, Intel Xeon).", "r²SCAN+rVV10 single point, with a search for lower electronic states, 9 runs (112 to 114 atoms): 44 to 141 s each on 16 vCPUs (AMD EPYC, Intel Xeon).", "r²SCAN+rVV10 relaxation of a molecule in the DFT code, with the learned potential PET-MAD choosing the steps (2 atoms): 11 s on 8 vCPUs (AMD EPYC).", "r²SCAN+rVV10 single point of a molecule in the DFT code, with a search for lower electronic states (2 atoms): 17 s on 8 vCPUs (AMD EPYC).", "r²SCAN+rVV10 search for saddles and their ends in the DFT code, with the learned potential PET-MAD choosing the steps (114 atoms): 1,103 s on 16 vCPUs (AMD EPYC).", "rev-vdW-DF2 single point, with a search for lower electronic states, 2 runs (112 to 114 atoms): 27 to 42 s each on 16 vCPUs (AMD EPYC, Intel Xeon).", "RPBE single point, with a search for lower electronic states, 2 runs (112 to 114 atoms): 22 to 27 s each on 16 vCPUs (AMD EPYC, Intel Xeon).", "HSE06-D3(BJ) single point, with a search for lower electronic states (114 atoms): 16 s on one H100.", "ωB97M-V single point, with a search for lower electronic states (114 atoms): 27 s on one H100.", "rev-vdW-DF2 single point of a molecule in the DFT code, with a search for lower electronic states (2 atoms): 9 s on 8 vCPUs (AMD EPYC).", "RPBE single point of a molecule in the DFT code, with a search for lower electronic states (2 atoms): 6 s on 8 vCPUs (AMD EPYC).", "HSE06-D3(BJ) single point of a molecule in the DFT code, with a search for lower electronic states (2 atoms): 12 s on 8 vCPUs (AMD EPYC).", "ωB97M-V single point of a molecule in the DFT code, with a search for lower electronic states (2 atoms): 30 s on 8 vCPUs (AMD EPYC).", "HSE06-D3(BJ) single point, with a search for lower electronic states (112 atoms): 20 s on one H200.", "ωB97M-V single point, with a search for lower electronic states (112 atoms): 32 s on one H200.", "rev-vdW-DF2 single points on 3 structures in the DFT code, with a search for lower electronic states (114 atoms): 146 s on 16 vCPUs (Intel Xeon).", "RPBE single points on 3 structures in the DFT code, with a search for lower electronic states (114 atoms): 96 s on 16 vCPUs (AMD EPYC).", "HSE06-D3(BJ) single points on 3 structures in the DFT code, with a search for lower electronic states (114 atoms): 41 s on one H200.", "ωB97M-V single points on 3 structures in the DFT code, with a search for lower electronic states (114 atoms): 61 s on one H200.", "r²SCAN+rVV10 force constants by finite differences in the DFT code, 4 runs (112 to 114 atoms): 601 to 1,728 s each on 16 vCPUs (AMD EPYC, Intel Xeon).", "r²SCAN+rVV10 force constants by finite differences in the DFT code (2 atoms): 25 s on 8 vCPUs (AMD EPYC).", "single points of a molecule or a capped cluster in HSE06-D3(BJ), ωB97M-V, r²SCAN+rVV10, in a triple-zeta basis, in the DFT code, 7 runs (2 to 14 atoms): 3 to 18 s each on 8 vCPUs (AMD EPYC, AMD EPYC 9755).", "CCSD(T) of a molecule or a capped cluster in a triple-zeta basis, with MP2 in a quadruple-zeta one, in the DFT code, 6 runs (12 to 14 atoms): 25 to 53 s each on 16 vCPUs (AMD EPYC, AMD EPYC 9755).", "CCSD(T) of a molecule or a capped cluster in a triple-zeta basis, with MP2 in a quadruple-zeta one, in the DFT code (2 atoms): 4 s on 8 vCPUs (AMD EPYC)."]}